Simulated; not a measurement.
{"formula": "CuMg2GaSe4", "space_group": "I-42m", "property": "lattice thermal conductivity", "of": {"temperature_K": 300}, "method": {"name": "the phonons' Boltzmann equation with three-phonon, four-phonon and isotope scattering, and wave-like tunnelling between branches, on forces from r²SCAN", "program": "The DFT code, phono3py 4.13 and FourPhonon 1.3, with our own scripts for the force constants", "known_error": "In our test of r²SCAN near 300 K on 44 crystals that are bonded in three dimensions, it lay typically 13% above single crystals' measured values and 50% above polycrystals', and one in ten was off by a factor of 2."}, "notes": ["The crystal is taken as perfectly ordered, and any mixing of its elements on one kind of site, as in a solid solution, would usually lower the conductivity, and greatly if their masses differ widely.", "The conductivity is a mean over directions, for the perfect lattice as it is at 0 K, whether or not that survives to this temperature.", "The force constants were fitted to the forces in 140 randomly displaced supercells, with Born charges found by perturbation theory with r²SCAN.", "The strongest bonds set the cubic forces' share, which says little of a loosely held atom.", "The carriers' medians are weighted by the heat that each mode carries, and that of the free path needn't be the product of the other two. These medians follow whichever modes still carry the heat, so more scattering can raise them.", "Branches are counted from the lowest at each wavevector.", "The phonons' mesh has 1,210 wavevectors, and a listed mode's share of the heat is that of all its equivalent wavevectors together. The modes nearest Γ also stand for the longer waves that the mesh misses, so their shares, and those of the lowest frequencies, depend on the mesh. The four-phonon rates are sampled at random, so the lifetime and share of a mode that is scattered mostly that way can be far off.", "Tunnelling between branches is in the conductivity, and is left out of the shares of the heat and of the medians.", "The grains' walls are taken to scatter every phonon. The values by axis within one grain have the bulk crystal's tunnelling.", "Wavevectors q are in the reciprocal axes of the conventional cell.", "The remaining notes are on the crystal's structure and ground state.", "r²SCAN puts Cu's and Ag's filled d levels too high, so such a compound's gap is typically 0.6 to 1.1 eV too narrow, and can close."], "values": {"conductivity_W_per_m_K": 5.8, "conductivity_by_axis_W_per_m_K": {"a": 5.9, "b": 5.9, "c": 5.5}, "isotopically_pure_conductivity_W_per_m_K": 5.9, "conductivity_in_100_nm_grains_W_per_m_K": 3.0, "conductivity_by_axis_within_one_100_nm_grain_W_per_m_K": {"a": 3.2, "b": 3.2, "c": 2.6}, "frequency_below_which_heat_is_carried_in_100_nm_grains_cm-1": {"50%": 47, "90%": 112}, "percent_of_heat_by_the_lowest_three_branches_in_100_nm_grains": 72, "lattice_thermal_diffusivity_mm2_per_s": 3.6, "isochoric_heat_capacity_MJ_per_m3_K": 1.61, "heat_carriers": {"median_free_path_nm": 92, "median_speed_km_per_s": 2.1, "median_lifetime_ps": 40, "percent_of_heat_capacity_that_carries_half_the_heat": 0.91}, "frequency_below_which_heat_is_carried_cm-1": {"50%": 36, "90%": 90}, "percent_of_heat_by_frequency_cm-1": {"0 to 20": 16, "20 to 40": 41, "40 to 60": 26, "60 to 80": 4, "80 to 100": 5, "100 to 120": 4, "over 120": 4}, "percent_of_heat_by_branch": {"1": 37, "2": 30, "3": 17, "4": 1, "5": 1, "6": 1, "7 to 24": 13}, "modes_that_carry_the_most_heat": [{"branch": 1, "at": "q = (1/11, 0, 0)", "equivalent_wavevectors": 4, "frequency_cm-1": 13, "speed_km_per_s": 2.5, "lifetime_ps": 310, "percent_of_heat": 4.3}, {"branch": 3, "at": "q = (1/11, 0, 0)", "equivalent_wavevectors": 4, "frequency_cm-1": 22, "speed_km_per_s": 4.1, "lifetime_ps": 81, "percent_of_heat": 3.0}, {"branch": 3, "at": "q = (1/11, 0, 1/5)", "equivalent_wavevectors": 8, "frequency_cm-1": 35, "speed_km_per_s": 4.2, "lifetime_ps": 40, "percent_of_heat": 2.9}, {"branch": 2, "at": "q = (1/11, 0, 1/5)", "equivalent_wavevectors": 8, "frequency_cm-1": 22, "speed_km_per_s": 2.7, "lifetime_ps": 87, "percent_of_heat": 2.5}, {"branch": 3, "at": "q = (0, 0, 1/5)", "equivalent_wavevectors": 2, "frequency_cm-1": 25, "speed_km_per_s": 4.2, "lifetime_ps": 98, "percent_of_heat": 2.2}, {"branch": 1, "at": "q = (1/11, 0, 1/5)", "equivalent_wavevectors": 8, "frequency_cm-1": 14, "speed_km_per_s": 1.8, "lifetime_ps": 160, "percent_of_heat": 2.1}, {"branch": 1, "at": "q = (0, 0, 1/5)", "equivalent_wavevectors": 2, "frequency_cm-1": 14, "speed_km_per_s": 2.4, "lifetime_ps": 270, "percent_of_heat": 2.0}, {"branch": 2, "at": "q = (0, 0, 1/5)", "equivalent_wavevectors": 2, "frequency_cm-1": 14, "speed_km_per_s": 2.4, "lifetime_ps": 270, "percent_of_heat": 2.0}], "heat_capacity_weighted_anharmonic_linewidth_percent_of_frequency": 1.6, "cubic_forces_at_classical_thermal_displacements_percent_of_harmonic": 21, "four_phonon_percent_of_heat_carrying_phonons_scattering": 17, "tunnelling_percent_of_conductivity": 2}, "structure": {"cell": {"a": 5.779, "c": 11.509}, "sites": [["Cu", "2a", 0, 0, 0], ["Mg", "4d", 0, 0.5, 0.25], ["Ga", "2b", 0, 0, 0.5], ["Se", "8i", 0.2481, 0.2481, 0.3837]], "relaxed_in": "r²SCAN", "starting_structure": "a calculated one, made by putting other elements into a structure from the Materials Project or the Crystallography Open Database and relaxing it with the learned potential PET-OMat"}, "ground_state": {"method": "r²SCAN", "program": "dft", "energy_above_hull_meV_per_atom": 30, "magnetic_order": "none"}, "notes_on_the_results": {"notes": ["The conductivity would be 21% higher without four-phonon scattering, and 1% lower in the relaxation-time approximation.", "Our own correction for the longest sound waves, which phono3py's mesh samples poorly, gives 12% of the conductivity.", "Tunnelling isn't calculated again for the mean values without four-phonon scattering, with one isotope of each element and in grains, but is held at 0.12 W/(m K).", "By the fitted force constants, the lowest optical mode at Γ is 68 cm⁻¹, moving the atoms mostly perpendicular to c, with 51% of its kinetic energy on Se, 35% on Cu and 13% on Mg; and the lowest mode of the waves that double the cell, at the zone-boundary point q = (0, 0, 1), is 49 cm⁻¹, moving the atoms mostly perpendicular to c, with 50% of its kinetic energy on Se, 31% on Cu and 16% on Ga.", "A separate calculation of its harmonic spectrum, by frozen waves, found no imaginary mode at its own wavevectors."]}, "run_times": {"this_property": ["Drawing of randomly displaced supercells: 2 s on 4 vCPUs (Intel Xeon).", "r²SCAN single point, 48 runs: from 7 s (32 atoms, 12 k-points) to 32 s (40 atoms, 9 k-points) on 16 vCPUs, summing to 10 min.", "r²SCAN single point, 96 runs: from 12 s (24 atoms, 12 k-points) to 2.7 min (40 atoms, 9 k-points) on 4 vCPUs, summing to 54 min.", "r²SCAN DFPT permittivity and Born charges with their ground state (8 atoms, 147 k-points, further k-points of its own for the field's response): 74 s on 4 vCPUs (AMD EPYC 9R45).", "phono3py and FourPhonon, phonon Boltzmann transport with three-phonon scattering and randomly sampled four-phonon processes, after a fit of force constants to given forces (8 atoms, 1,210 three-phonon q-points): 2.8 min on 16 vCPUs (AMD EPYC).", "Together these used 7.1 vCPU-hours."]}}